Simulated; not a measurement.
{"formula": "Ag2NpBr6", "space_group": "P-31m", "property": "Mössbauer parameters", "of": {"nucleus": "237Np"}, "method": {"name": "r²SCAN+rVV10", "program": "dft", "known_error": "In our tests its isomer shifts missed 6 measured ones by 6 mm/s on average, of a range of 92."}, "notes": ["The parameters are for atoms at rest. They are calculated with harder PAW data than usual. Velocities are for the γ ray of 59.54 keV. The coupling is eQVzz, for the ground level's tabulated quadrupole moment Q of +3886 mb (Stone, IAEA, INDC(NDS)-0833, 2021).", "The isomer shift is against NpAl₂, from the density at the nucleus by a straight line that is fitted to the measured shifts of 6 sites. So few sites, of which only one is in a metal, make the known error itself unsure. The one of Np(VI) was missed by 16 mm/s when it was left out of the fit. We haven't compared this nucleus's calculated couplings with measured ones.", "Spin–orbit coupling is left out, which can move the gradients at and beside Np. In our tests it moved some heavy elements' by next to nothing, and Bi's in Bi₂Se₃ by over half.", "The gradients are those of the magnetic state, whose order, uneven filling of the orbitals or slight distortion can give a site a gradient or an asymmetry that the structure's symmetry forbids.", "The remaining notes are on the crystal's structure and ground state.", "A partly filled 5f shell has several states in r²SCAN, and a calculation can end in one that is up to 0.1 eV per atom above the lowest, with another gap and another ranking of the magnetic orders.", "The ground state's moments on neptunium are the spins alone, without the orbital moments that spin–orbit coupling brings. The real moments on neptunium, and their order, may be quite different, or they may vanish.", "r²SCAN puts the filled 5f levels of neptunium too high and the empty ones too low, so the real gap may be much wider than r²SCAN's, as it was by 1.5 to 2 eV in our tests of three dioxides.", "r²SCAN+rVV10 can choose the wrong magnetic order, or give one to a crystal that really has none."], "structure": {"cell": {"a": 6.881, "c": 6.446}, "sites": [["Ag", "2c", "1/3", "2/3", 0], ["Np", "1a", 0, 0, 0], ["Br", "6k", 0.3243, 0, 0.2578]], "relaxed_in": "r²SCAN+rVV10", "starting_structure": "a calculated one, made by putting other elements into a structure from the Materials Project or the Crystallography Open Database and relaxing it with the learned potential PET-OMat"}, "values": {"sites": {"Np": {"isomer_shift_mm_per_s": -1, "quadrupole_coupling_mm_per_s": null}}}, "ground_state": {"method": "r²SCAN+rVV10", "program": "dft", "energy_above_hull_meV_per_atom": null, "magnetic_order": "antiferromagnetic"}, "notes_on_the_results": {"notes": ["At Np the calculation gives a quadrupole coupling eQVzz of −17.55 mm/s, from Vzz = −8.97 along c and η = 0, with Vzz in 10²¹ V/m².", "No quadrupole coupling is given as a value, since the f shell may be partly filled, and this calculation can't be relied on for which of its orbitals are filled.", "No hyperfine field is given, since at Np it usually comes mostly from the 5f electrons' orbital moment, which needs spin–orbit coupling.", "The remaining notes are on the crystal's structure and ground state.", "The f electrons can settle in several states here, and a plain start needn't reach the lowest. So after a first relaxation and search of the magnetic orders, the DFT code searched for it, on coarse settings and with no symmetry imposed. The r²SCAN+rVV10 structure and order were then found again, starting from that search's orbitals. A lower state may still exist, as in a larger cell. The crystal isn't compared with competing phases, since their orbitals weren't searched in that way. The ground state wasn't run with spin–orbit coupling, since such a run can't be started from chosen orbitals here."]}, "run_times": {"this_property": ["r²SCAN+rVV10 single point with electric field gradients (18 atoms, 75 k-points, spin-polarised, 800 eV cutoff): 5.2 min on 16 vCPUs (Intel Xeon)."]}}